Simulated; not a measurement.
{"formula": "Eu5Pb3", "space_group": "I4/mcm", "property": "electric field gradients and quadrupole couplings", "method": {"name": "r²SCAN", "program": "dft", "known_error": "In our tests on 74 crystals, none a known magnet or with a U, 83 quadrupole couplings lay typically 10% from the measured ones, but small ones can be far off, and in four salts with nearly degenerate d orbitals Fe's Mössbauer splittings were mostly 1.6 to 3 times too large."}, "notes": ["The gradients are for atoms at rest. Vzz is the tensor's principal value of largest size. A coupling is the size of eQVzz/h, for the isotope's tabulated quadrupole moment Q (Stone, IAEA, INDC(NDS)-0833, 2021). A site's number counts its element's sites in the structure's order.", "Spin–orbit coupling is left out, which can move the gradients at and beside Eu and Pb. In our tests it moved some heavy elements' by next to nothing, and Bi's in Bi₂Se₃ by over half.", "We haven't compared a gradient at Eu with measurement, so the known error doesn't cover it.", "We haven't compared a gradient at Pb1 and Pb2 with measurement, so the known error doesn't cover it.", "The gradients are those of the magnetic state, whose order, uneven filling of the orbitals or slight distortion can give a site a gradient or an asymmetry that the structure's symmetry forbids. Where it makes a site's atoms differ, the largest is given. An NQR line leaves out the hyperfine field of that order, which would split it.", "The remaining notes are on the crystal's structure and ground state.", "r²SCAN puts Eu's filled 4f levels too high, which narrows the gap of a compound of divalent Eu or closes it, and its volume can be 5% too small.", "r²SCAN can choose the wrong magnetic order in a metal."], "caution": "The crystal's structure or ground state is in some doubt; see the notes after the results.", "structure": {"cell": {"a": 12.92, "c": 6.461}, "sites": [["Eu", "4b", 0, 0.5, 0.25], ["Eu", "16k", 0.0848, 0.2175, 0], ["Pb", "4a", 0, 0, 0.25], ["Pb", "8h", 0.1585, 0.6585, 0]], "relaxed_in": "r²SCAN", "starting_structure": "a measured one from the Crystallography Open Database"}, "values": {"sites": {"Eu1": {"Vzz_1e21_V_per_m2": 23.5, "asymmetry": 0.0, "Vzz_axis": "along c (towards a neighbouring Eu)", "isotope": "151Eu", "quadrupole_coupling_size_MHz": 513, "highest_NQR_line_MHz": 154}, "Eu2": {"Vzz_1e21_V_per_m2": -5.63, "asymmetry": 0.4, "Vzz_axis": "at right angles to c (towards a neighbouring Pb)", "isotope": "151Eu", "quadrupole_coupling_size_MHz": 123, "highest_NQR_line_MHz": 35.8}, "Pb1": {"Vzz_1e21_V_per_m2": 64.2, "asymmetry": 0.0}, "Pb2": {"Vzz_1e21_V_per_m2": 12.5, "asymmetry": 0.29}}}, "ground_state": {"method": "r²SCAN", "program": "dft", "energy_above_hull_meV_per_atom": 0, "magnetic_order": "antiferromagnetic"}, "notes_on_the_results": {"notes": ["At Pb1 and Pb2, a coarser mesh of k-points may change the gradient by up to a quarter, or by 0.04 × 10²¹ V/m² where it is small.", "The remaining notes are on the crystal's structure and ground state.", "Learned potentials relaxed some other structures of this formula and put them higher, and DFT didn't calculate them, so one may still be lower.", "Spin–orbit coupling takes the ground state's density of states at the Fermi level from 1.47 to 2.06 per eV per atom. So large a change may come from a sharp peak, and is then unreliable."]}, "run_times": {"this_property": ["r²SCAN single point with electric field gradients, 2 runs (32 atoms, spin-polarised): 85 s (72 k-points) and 1.9 min (90 k-points) on 16 vCPUs (AMD EPYC)."]}}